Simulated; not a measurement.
{"formula": "NH4AgWS4", "space_group": "I-4", "property": "band gap under pressure", "method": {"name": "r²SCAN+rVV10, from cells of slightly less and more volume with the shape and atoms relaxed, at 0 K", "program": "dft", "known_error": "In our tests of r²SCAN on nine mostly stiff crystals without moments, the gap's dE/d ln V was on average 1.0 eV from the measured one and its dE/dP 7 meV per GPa, though a soft crystal's error per GPa can be many times that."}, "notes": ["Its molecules, chains or layers are only weakly bound to one another, so the modulus, and any slope per GPa, is rough.", "The slopes leave out spin–orbit coupling, which can change them.", "The remaining notes are on the crystal's structure and ground state.", "r²SCAN+rVV10 puts Cu's and Ag's filled d levels too high, so such a compound's gap is typically 0.6 to 1.1 eV too narrow, and can close."], "caution": "Some of these results are doubtful; see the notes after them.", "values": {"gap_slope_with_pressure_meV_per_GPa": -10.1, "gap_slope_with_log_volume_eV": 0.2, "least_direct_gap_slope_with_log_volume_eV": 0.25, "hydrostatic_bulk_modulus_GPa": 20.0}, "structure": {"cell": {"a": 7.914, "c": 5.829}, "sites": [["Ag", "2a", 0, 0, 0], ["W", "2b", 0, 0, 0.5], ["N", "2c", 0, 0.5, 0.25], ["H", "8g", 0.0442, 0.4024, 0.3496], ["S", "8g", 0.1219, 0.7992, 0.7062]], "relaxed_in": "r²SCAN+rVV10", "starting_structure": "a calculated one from the Materials Project"}, "ground_state": {"method": "r²SCAN+rVV10", "program": "dft", "energy_above_hull_meV_per_atom": 28, "band_gap_eV": 1.83, "band_gap_with_spin_orbit_eV": 1.81, "magnetic_order": "none"}, "notes_on_the_results": {"notes": ["With 2% less and more volume (steps of 0.02 in ln V), and the shape and atoms relaxed, the pressure changes by +0.43 and −0.37 GPa, which is a bulk modulus of 20.0 GPa. Each 1% of volume changes a by 0.42% and c by 0.16%.", "The r²SCAN+rVV10 gap changes by −5 meV when squeezed and by +3 meV when stretched, so dE/d ln V is 0.20 eV and dE/dP is −10.1 meV per GPa.", "The least direct gap changes by −5 meV when squeezed and by +5 meV when stretched, so its dE/d ln V is 0.25 eV and its dE/dP is −12.5 meV per GPa.", "Its elastic constants didn't settle whether the structure is mechanically stable, and these results are for it with its symmetry kept.", "A slope of under 1 eV in the volume is within the method's error, so even its sign is unsure."]}, "run_times": {"this_property": ["r²SCAN+rVV10 relaxation in a fixed cell, 5 runs (11 atoms, 256 k-points): from 10 s (1 step) to 15 s (4 steps) on 16 vCPUs (AMD EPYC), summing to 58 s.", "r²SCAN+rVV10 single point with band energies, 3 runs (11 atoms, 45 k-points, bands at 29 k-points): 11 to 12 s each on 4 vCPUs (AMD EPYC), summing to 35 s.", "Together these used 18 vCPU-minutes."]}}